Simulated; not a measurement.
{"formula": "NpCo2GeC", "space_group": "Cmcm", "property": "Bader charges", "method": {"name": "r²SCAN, with Bader's analysis of the density", "program": "our DFT code", "known_error": "In our tests on over 100 crystals, our DFT code's and VASP's mean charges of an element differed by 0.01 e in the median, and by about 0.3 e at most, in perchlorates, where our DFT code's match a calculation with all the electrons."}, "notes": ["A Bader charge is not an oxidation state: in a salt it's usually smaller, and in an alloy it also counts how the atoms share the space.", "Our own script averages the atoms' charges, and gives any maximum of the density on a bond between two like atoms of a non-metal or metalloid to those atoms.", "Electrons between the atoms, as in an electride, count as an atom's unless the density has a maximum there.", "The values leave out spin–orbit coupling.", "The remaining notes are on the crystal's structure and ground state.", "r²SCAN puts the magnetic metals Cr, Fe and Co too low in energy beside many of their compounds, so one that has been made can seem unstable, most of all where that element is among its competing phases.", "A partly filled 5f shell has several states in r²SCAN, and a calculation can end in one that is up to 0.1 eV per atom above the lowest, with another gap and another ranking of the magnetic orders. In our tests, r²SCAN's volumes for metals with moments on uranium, plutonium or americium ran from 6% too small to 15% too large.", "The ground state's moments on neptunium are the spins alone, without the orbital moments that spin–orbit coupling brings. The real moments on neptunium, and their order, may be quite different, and in many such metals they vanish.", "DFT can miss strong correlation in the 5f bands of neptunium, so the real states at the Fermi level may be quite different.", "r²SCAN can give a metal moments that are too large, or that the real one lacks, and can choose the wrong order."], "caution": "The crystal's structure or ground state is in some doubt; see the notes after the results.", "values": {"mean_charges_e": {"Np": 1.66, "Co": -0.03, "Ge": -0.36, "C": -1.23}, "mean_basin_volumes_Å3": {"Np": 18.3, "Co": 12.1, "Ge": 15.6, "C": 10.9}}, "structure": {"cell": {"a": 3.791, "b": 10.695, "c": 6.795}, "sites": [["Np", "4c", 0, 0.4497, 0.25], ["Co", "8f", 0, 0.161, 0.0545], ["Ge", "4c", 0, 0.727, 0.25], ["C", "4a", 0, 0, 0]], "relaxed_in": "r²SCAN", "starting_structure": "a calculated one from the Alexandria database"}, "ground_state": {"method": "r²SCAN", "program": "our DFT code", "energy_above_hull_meV_per_atom": 3, "magnetic_order": "ferromagnetic", "kind_of_order_is_decided_in_this_method": false}, "notes_on_the_results": {"notes": ["The remaining notes are on the crystal's structure and ground state.", "The magnetic order is undecided, since the lowest states are too close to rank with confidence.", "The magnetic order is in doubt, since the runs that ranked the orders may have filled the orbitals differently."]}, "run_times": {"this_property": ["Our DFT code, r²SCAN single point with Bader charges (10 atoms, 750 k-points, spin-polarised): 77 s on 16 vCPUs (Intel Xeon)."]}}